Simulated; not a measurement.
{"formula": "Sr2Pd2As", "space_group": "C2/m", "property": "orbital make-up of the electronic states", "method": {"name": "r²SCAN+rVV10, with Löwdin's projections of the states", "program": "our DFT code", "known_error": "In our tests on 61 crystals, our DFT code and VASP agreed within 0.05 eV on a centre and 1 point on a share nine times in ten, but another choice of orbitals often changes a share by 10 to 60% of itself, and typically moves a centre by 0.1 eV, or by 0.3 for an early metal's d and 0.7 for a metal's p."}, "notes": ["Our DFT code projects the states on free atoms' orbitals, made orthogonal by Löwdin's method, and our own script averages over energy, so counts and shares are approximate.", "A shell's centre is the mean energy of the middle 80% of its filled states, over all its element's atoms, and its marks are the means around their 10% and 90% points. Its count includes its share of the bonds, so a formally empty shell has one too.", "Energies are from the Fermi level, and states are counted down to −12 eV, or −17 for As 4s and As 4p. A shell may have gaps between its marks, so its centre is a mean and needn't be a level. Weight in a distant band can pull a mark far out, and the centre too.", "Densities of states are of both spins, and are converged to about 5%, except beside narrow peaks and in dips. Those at the Fermi level are averaged over about 0.1 eV, so beside a steep edge they take in its tail.", "The rest of the states lies in shells that aren't named, such as most elements' outer s, or in no orbital, as between the atoms. Most metals' empty p shells aren't projected on, so their neighbours' counts and shares take in part of that weight.", "The empty d shell of Sr is projected on for the shares, and not for the counts.", "The d shell of Sr is wide enough to take in part of the neighbours' states, so its weight at the Fermi level can be too high."], "structure": {"cell": {"a": 11.064, "b": 4.396, "c": 11.387, "beta": 113.6}, "sites": [["Sr", "4i", 0.0971, 0, 0.3935], ["Sr", "4i", 0.3012, 0, 0.865], ["Pd", "4i", 0.0372, 0, 0.903], ["Pd", "4i", 0.3944, 0, 0.3837], ["As", "4i", 0.4305, 0, 0.1784]], "relaxed_in": "r²SCAN+rVV10", "starting_structure": "a calculated one from the Alexandria database"}, "values": {"filled_shells": {"Pd 4d": {"electrons_per_atom": 9.6, "centre_eV": -2.78, "lower_mark_eV": -4.1, "upper_mark_eV": -1.6}, "As 4s": {"electrons_per_atom": 1.7, "centre_eV": -11.1, "lower_mark_eV": -11.4, "upper_mark_eV": -6.0}, "As 4p": {"electrons_per_atom": 4.2, "centre_eV": -2.96, "lower_mark_eV": -4.8, "upper_mark_eV": -0.6}}, "states_at_the_fermi_level_per_eV_per_atom": 0.43, "mean_states_per_eV_per_atom_in_ranges_from_the_fermi_level": {"−1.5 to 0 eV": 0.52, "−0.3 to 0 eV": 0.42, "0 to 0.3 eV": 0.44, "0 to 1.5 eV": 0.44}, "shares_at_the_fermi_level_percent": {"Sr 4d": 31, "Pd 4d": 22, "As 4p": 22, "As 4s": 1, "the rest": 23}, "states_at_the_fermi_level_per_eV_per_atom_of_its_element": {"Sr 4d": 0.34, "Pd 4d": 0.24, "As 4s": 0.03, "As 4p": 0.47}}, "ground_state": {"method": "r²SCAN+rVV10", "program": "our DFT code", "energy_above_hull_meV_per_atom": 146, "magnetic_order": "none"}, "notes_on_the_results": {"notes": ["Within 1.5 eV of the Fermi level the density of states, per eV and atom and averaged over about 0.1 eV, is highest (0.75) at −0.75 eV. Within 1.5 eV of the Fermi level it is lowest (0.28) at +0.70 eV."]}, "run_times": {"this_property": ["Our DFT code, r²SCAN+rVV10 single point with density of states, 2 runs (10 atoms, 9×9×9 k-mesh, 17×17×17 k-mesh for the density of states): 4.0 to 4.3 min each on 16 vCPUs (Intel Xeon).", "Of these, the runs added for the analysis of the shells (methods run: r²SCAN+rVV10) used 65 vCPU-minutes.", "Of these, the runs added for the analysis of the Fermi level (methods run: r²SCAN+rVV10) used 69 vCPU-minutes.", "A calculation may also rest on runs that weren't added for it."]}}